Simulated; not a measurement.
{"material": "In on GaN(000-1)", "family": "contacts to nitride semiconductors", "design": {"semiconductor": "GaN", "face": "(000-1)", "contact": "In"}, "name": "In on GaN(000-1)", "semiconductor": "GaN", "semiconductor_face": "(000-1)", "contact": "In", "contact_structure": "body-centred tetragonal", "contact_space_group": "I4/mmm", "spin": "none, so any magnetic order is left out", "terminating_element": null, "segregated_element": null, "method": "Periodic cells of alternating semiconductor and contact, each with two interfaces and its own orientation of the contact, which takes the strain. The learned potential PET-MAD chose each cell's endings and arrangement. Our DFT code then relaxed all but the semiconductor's middle in r²SCAN (PAW, 480 eV). A barrier joins r²SCAN's Fermi level to the bulk's HSE06 band edges through the electrostatic potential in that middle, with spin–orbit coupling in the valence edge. It is the named face's, and the interface energy is the mean of that face's and the opposite one's. The interface energy is against the bulk semiconductor and the strained contact, whose strain energy is the learned potential's, at the chemical potentials given, which are in the middle of any range that is left free, and against the pure element for any added atoms. That with no reservoir has each cell at the potentials that favour it least, of those that the two crystals allow. A relaxation has settled once its forces are under 0.12 eV/Å and the next step promises under 0.03 eV, or once they are under 0.35 eV/Å and two steps have gained under 0.03 eV.", "check_against_measurements": {"summary": "This method failed its comparison with measurements on such contacts. Against published electron barriers of 13 contacts on GaN and AlN, it was 1.16 eV off (root mean square), though studies of n-type and p-type layers differ by more than that among themselves. Within one study, the difference between two contacts was 1.00 eV off, which is worse than the 0.42 eV of predicting none. AlGaN₂, BN, most compounds and interface energies are unchecked. That comparison came before the search was made to favour stoichiometric faces, and a rerun of most of its cases was still worse than predicting none. The calculated gaps of GaN and AlN are 3.15 and 5.61 eV, against a measured 3.43 (Liu et al., MRS Proceedings) and 6.02 (Physical Review B 82, 075208, 2010). So these values are this method's, and aren't known to be a real contact's.", "properties": {}}, "notes": ["on this polar face the barrier is rough, as the potential's slope in the semiconductor's middle is followed in a straight line to the face", "every interface is clean and at 0 K; the search lets the outer 3 to 4 Å of each crystal mix, which for a reactive metal can take up most or all of the contact, as that may be only 11 Å thick", "the search is short and can miss the lowest arrangement, and the barriers have no image lowering or band bending", "the k-mesh is shifted to leave out the zone's centre, so states at a band's very edge aren't sampled; a negative barrier means that the Fermi level lies in the band, and its size is rough", "VASP supplied the band edges' small steps from the k-mesh to the true extrema, and the spin–orbit shift", "in choosing the cells, any more or less N than a stoichiometric face has was priced at whichever end of the semiconductor's range of chemical potentials favours it least", "the search could add or remove outer atoms, so the element that meets the contact needn't be the one that usually ends this face"], "caution": "Some of these results are doubtful; see the notes after them.", "electron_barrier_eV": 1.64, "hole_barrier_eV": 1.52, "hse06_band_gap_eV": 3.15, "interface_energy_J_per_m2": 0.99, "interface_energy_with_no_reservoir_J_per_m2": 0.99, "values_are": "means over the cells", "cells_without_a_result": 0, "barrier_standard_error_eV": 0.16, "barrier_standard_error_is": "from the 0.27 eV by which such a contact's cells usually scatter", "chemical_potentials_against_the_elements_eV": {"Ga": -0.65, "N": -0.65, "In": 0.0}, "cells": [{"contact_face": "(103)", "contact_strains_percent": [1.0, -1.7], "area_angstrom2": 70.4, "formula": "Ga72In36N72", "electron_barrier_eV": 1.59, "hole_barrier_eV": 1.56, "interface_energy_J_per_m2": 0.94, "rough_electron_barrier_at_the_opposite_face_eV": 0.75, "k_mesh": [4, 2, 1], "largest_force_eV_per_angstrom": 0.091, "relaxation_settled": true, "thickest_mixed_layer_angstrom": 0.0, "contact_atoms": 36, "contact_atoms_over_3.6_angstrom_from_the_semiconductors": 20, "structure_from_the_learned_potential": {"lattice_angstrom": [[6.377, 0.0, 0.0], [0.0, 11.045, 0.0], [3.209, 2.664, 37.085]], "species": ["In", "In", "In", "In", "In", "In", "In", "In", "In", "In", "In", "In", "Ga", "Ga", "N", "Ga", "Ga", "Ga", "Ga", "N", "Ga", "N", "N", "N", "N", "N", "N", "Ga", "Ga", "Ga", "Ga", "Ga", "Ga", "Ga", "N", "N", "Ga", "N", "N", "N", "N", "N", "N", "Ga", "Ga", "Ga", "Ga", "Ga", "Ga", "Ga", "Ga", "Ga", "N", "N", "N", "N", "N", "N", "N", "N", "Ga", "Ga", "Ga", "Ga", "Ga", "Ga", "Ga", "Ga", "N", "N", "N", "N", "N", "N", "N", "N", "Ga", "Ga", "Ga", "Ga", "Ga", "Ga", "Ga", "Ga", "N", "N", "N", "N", "N", "N", "N", "N", "Ga", "Ga", "Ga", "Ga", "Ga", "Ga", "Ga", "Ga", "N", "N", "N", "N", "N", "N", "N", "N", "Ga", "Ga", "Ga", "Ga", "Ga", "Ga", "Ga", "Ga", "N", "N", "N", "N", "N", "N", "N", "N", "Ga", "Ga", "Ga", "Ga", "Ga", "Ga", "Ga", "Ga", "N", "N", "N", "N", "N", "N", "N", "N", "Ga", "Ga", "Ga", "Ga", "Ga", "Ga", "Ga", "Ga", "N", "N", "N", "N", "N", "N", "N", "N", "In", "In", "In", "In", "In", "In", "In", "In", "In", "In", "In", "In", "In", "In", "In", "In", "In", "In", "In", "In", "In", "In", "In", "In"], "cartesian_positions_angstrom": [[1.592, 4.509, -16.027], [3.203, 9.156, -15.893], [0.007, 9.148, -15.89], [4.788, 4.496, -16.028], [0.004, 11.029, -13.417], [3.187, 11.024, -13.414], [3.191, 5.516, -13.461], [6.381, 5.516, -13.457], [4.792, 8.155, -13.426], [1.603, 8.154, -13.428], [1.587, 2.734, -13.47], [4.774, 2.748, -13.441], [6.379, 5.515, -10.705], [1.596, 2.761, -10.711], [4.784, 0.918, -10.059], [1.597, 8.283, -10.702], [4.786, 8.286, -10.7], [3.192, 5.516, -10.708], [6.379, -0.006, -10.681], [1.596, 0.921, -10.062], [3.191, -0.006, -10.68], [6.38, 9.201, -10.051], [3.189, 9.2, -10.05], [1.597, 6.436, -10.06], [3.187, 3.675, -10.06], [4.784, 6.44, -10.059], [0.002, 3.674, -10.06], [4.784, 2.76, -10.696], [3.188, 9.199, -8.08], [6.378, 9.199, -8.081], [0.002, 3.68, -8.088], [1.595, 0.92, -8.083], [1.595, 6.439, -8.088], [4.784, 6.438, -8.087], [6.378, -0.003, -7.468], [3.188, -0.003, -7.468], [3.188, 3.68, -8.087], [4.783, 2.758, -7.469], [3.188, 5.519, -7.468], [1.594, 8.278, -7.464], [4.782, 8.279, -7.467], [0.001, 5.519, -7.467], [1.595, 2.759, -7.468], [4.783, 0.918, -8.081], [0.0, 5.521, -5.502], [1.595, 8.282, -5.498], [0.001, -0.001, -5.5], [1.595, 2.761, -5.502], [3.19, 5.521, -5.502], [4.784, 8.282, -5.5], [3.189, -0.001, -5.501], [4.783, 2.761, -5.501], [4.782, 6.441, -4.877], [6.378, 9.203, -4.878], [4.782, 0.919, -4.879], [6.377, 3.679, -4.878], [1.595, 6.439, -4.878], [3.188, 9.204, -4.878], [1.594, 0.92, -4.879], [3.188, 3.68, -4.878], [4.783, 6.443, -2.917], [6.377, 9.204, -2.917], [4.783, 0.92, -2.917], [6.377, 3.682, -2.917], [1.594, 6.443, -2.917], [3.188, 9.204, -2.917], [1.594, 0.92, -2.917], [3.188, 3.682, -2.917], [0.0, 5.522, -2.277], [1.594, 8.284, -2.277], [0.0, 0.0, -2.277], [1.594, 2.761, -2.277], [3.188, 5.522, -2.277], [4.783, 8.284, -2.277], [3.188, 0.0, -2.277], [4.783, 2.761, -2.277], [0.0, 5.522, -0.32], [1.594, 8.284, -0.32], [0.0, 0.0, -0.32], [1.594, 2.761, -0.32], [3.188, 5.522, -0.32], [4.783, 8.284, -0.32], [3.188, 0.0, -0.32], [4.783, 2.761, -0.32], [4.783, 6.443, 0.32], [6.377, 9.204, 0.32], [4.783, 0.92, 0.32], [6.377, 3.682, 0.32], [1.594, 6.443, 0.32], [3.188, 9.204, 0.32], [1.594, 0.92, 0.32], [3.188, 3.682, 0.32], [4.783, 6.443, 2.277], [6.377, 9.204, 2.277], [4.783, 0.92, 2.277], [6.377, 3.682, 2.277], [1.594, 6.443, 2.277], [3.188, 9.204, 2.277], [1.594, 0.92, 2.277], [3.188, 3.682, 2.277], [0.0, 5.522, 2.917], [1.594, 8.284, 2.917], [0.0, 0.0, 2.917], [1.594, 2.761, 2.917], [3.188, 5.522, 2.917], [4.783, 8.284, 2.917], [3.188, 0.0, 2.917], [4.783, 2.761, 2.917], [0.0, 5.525, 4.87], [1.595, 8.285, 4.87], [0.0, 0.001, 4.869], [1.595, 2.764, 4.869], [3.19, 5.526, 4.87], [4.783, 8.286, 4.87], [3.19, 0.002, 4.869], [4.783, 2.765, 4.869], [4.783, 6.445, 5.51], [6.378, 9.204, 5.507], [4.783, 0.923, 5.504], [6.377, 3.684, 5.507], [1.594, 6.444, 5.51], [3.188, 9.206, 5.507], [1.594, 0.922, 5.505], [3.188, 3.685, 5.507], [4.783, 6.445, 7.465], [1.595, 6.446, 7.465], [3.189, 9.204, 7.46], [0.0, 9.205, 7.46], [3.189, 3.688, 7.46], [-0.0, 3.688, 7.46], [1.594, 0.924, 7.456], [4.782, 0.924, 7.456], [1.594, 8.286, 8.098], [4.782, 8.285, 8.098], [3.188, 5.526, 8.104], [-0.0, 5.527, 8.104], [4.782, 2.764, 8.09], [1.594, 2.766, 8.089], [3.188, 0.002, 8.088], [-0.0, 0.002, 8.088], [4.784, 8.291, 10.055], [1.595, 8.29, 10.055], [4.784, 2.769, 10.042], [3.189, 5.531, 10.062], [1.595, 2.77, 10.041], [0.001, 5.531, 10.062], [3.189, -0.003, 10.04], [0.0, -0.003, 10.04], [4.783, 6.451, 10.689], [1.594, 6.45, 10.689], [3.189, 9.213, 10.67], [0.0, 9.213, 10.671], [3.188, 3.684, 10.669], [0.0, 3.684, 10.669], [1.594, 0.921, 10.651], [4.782, 0.92, 10.656], [4.787, 6.464, 12.92], [1.598, 6.464, 12.922], [3.194, 9.163, 12.902], [0.006, 9.164, 12.902], [3.193, 3.706, 12.899], [0.004, 3.706, 12.899], [1.595, 1.002, 12.858], [4.783, 0.998, 12.865], [0.014, 11.259, 15.508], [3.181, 11.256, 15.51], [1.577, 6.101, 15.967], [4.764, 6.143, 15.963], [1.611, 8.902, 16.884], [3.196, 3.337, 16.031], [4.8, 8.953, 16.901], [-0.012, 3.341, 16.044], [1.596, 12.914, 18.446], [3.19, 5.319, 18.732], [4.782, 12.608, 18.351], [-0.01, 5.382, 18.747], [1.581, 3.746, 21.05], [3.197, 9.423, 19.502], [4.776, 3.67, 20.992], [0.02, 9.424, 19.503]]}, "structure_relaxed_in_r2scan": {"lattice_angstrom": [[6.377, 0.0, 0.0], [0.0, 11.045, 0.0], [3.193, 2.786, 36.861]], "species": ["In", "In", "In", "In", "In", "In", "In", "In", "In", "In", "In", "In", "Ga", "Ga", "N", "Ga", "Ga", "Ga", "Ga", "N", "Ga", "N", "N", "N", "N", "N", "N", "Ga", "Ga", "Ga", "Ga", "Ga", "Ga", "Ga", "N", "N", "Ga", "N", "N", "N", "N", "N", "N", "Ga", "Ga", "Ga", "Ga", "Ga", "Ga", "Ga", "Ga", "Ga", "N", "N", "N", "N", "N", "N", "N", "N", "Ga", "Ga", "Ga", "Ga", "Ga", "Ga", "Ga", "Ga", "N", "N", "N", "N", "N", "N", "N", "N", "Ga", "Ga", "Ga", "Ga", "Ga", "Ga", "Ga", "Ga", "N", "N", "N", "N", "N", "N", "N", "N", "Ga", "Ga", "Ga", "Ga", "Ga", "Ga", "Ga", "Ga", "N", "N", "N", "N", "N", "N", "N", "N", "Ga", "Ga", "Ga", "Ga", "Ga", "Ga", "Ga", "Ga", "N", "N", "N", "N", "N", "N", "N", "N", "Ga", "Ga", "Ga", "Ga", "Ga", "Ga", "Ga", "Ga", "N", "N", "N", "N", "N", "N", "N", "N", "Ga", "Ga", "Ga", "Ga", "Ga", "Ga", "Ga", "Ga", "N", "N", "N", "N", "N", "N", "N", "N", "In", "In", "In", "In", "In", "In", "In", "In", "In", "In", "In", "In", "In", "In", "In", "In", "In", "In", "In", "In", "In", "In", "In", "In"], "cartesian_positions_angstrom": [[1.595, 4.453, -16.037], [3.202, 9.009, -15.912], [-0.01, 9.008, -15.912], [4.785, 4.492, -16.024], [0.021, 11.087, -13.388], [3.169, 11.088, -13.388], [3.184, 5.579, -13.51], [6.382, 5.58, -13.509], [4.783, 8.262, -13.413], [1.595, 8.244, -13.423], [1.595, 2.813, -13.452], [4.783, 2.858, -13.376], [6.375, 5.513, -10.745], [1.595, 2.763, -10.711], [4.783, 0.926, -10.03], [1.594, 8.297, -10.735], [4.783, 8.3, -10.726], [3.19, 5.513, -10.745], [6.376, 0.017, -10.682], [1.594, 0.931, -10.037], [3.19, 0.017, -10.682], [6.379, 9.215, -10.054], [3.187, 9.215, -10.054], [1.594, 6.442, -10.086], [3.187, 3.681, -10.058], [4.783, 6.445, -10.084], [0.002, 3.681, -10.058], [4.783, 2.759, -10.699], [3.188, 9.203, -8.096], [6.378, 9.203, -8.096], [0.001, 3.682, -8.096], [1.594, 0.922, -8.078], [1.594, 6.441, -8.117], [4.783, 6.442, -8.115], [6.378, -0.003, -7.457], [3.188, -0.003, -7.457], [3.188, 3.682, -8.096], [4.783, 2.764, -7.463], [3.189, 5.524, -7.477], [1.594, 8.278, -7.472], [4.783, 8.28, -7.472], [0.0, 5.524, -7.477], [1.594, 2.764, -7.462], [4.783, 0.919, -8.074], [0.0, 5.525, -5.512], [1.594, 8.281, -5.51], [0.001, -0.002, -5.499], [1.594, 2.764, -5.502], [3.188, 5.525, -5.512], [4.783, 8.282, -5.51], [3.188, -0.001, -5.499], [4.783, 2.764, -5.503], [4.783, 6.442, -4.879], [6.377, 9.202, -4.877], [4.783, 0.922, -4.875], [6.377, 3.685, -4.877], [1.594, 6.442, -4.879], [3.188, 9.202, -4.877], [1.594, 0.922, -4.874], [3.189, 3.685, -4.877], [4.783, 6.443, -2.917], [6.377, 9.204, -2.917], [4.783, 0.92, -2.917], [6.377, 3.682, -2.917], [1.594, 6.443, -2.917], [3.188, 9.204, -2.917], [1.594, 0.92, -2.917], [3.188, 3.682, -2.917], [0.0, 5.522, -2.277], [1.594, 8.284, -2.277], [0.0, 0.0, -2.277], [1.594, 2.761, -2.277], [3.188, 5.522, -2.277], [4.783, 8.284, -2.277], [3.188, 0.0, -2.277], [4.783, 2.761, -2.277], [0.0, 5.522, -0.32], [1.594, 8.284, -0.32], [0.0, 0.0, -0.32], [1.594, 2.761, -0.32], [3.188, 5.522, -0.32], [4.783, 8.284, -0.32], [3.188, 0.0, -0.32], [4.783, 2.761, -0.32], [4.783, 6.443, 0.32], [6.377, 9.204, 0.32], [4.783, 0.92, 0.32], [6.377, 3.682, 0.32], [1.594, 6.443, 0.32], [3.188, 9.204, 0.32], [1.594, 0.92, 0.32], [3.188, 3.682, 0.32], [4.783, 6.443, 2.277], [6.377, 9.204, 2.277], [4.783, 0.92, 2.277], [6.377, 3.682, 2.277], [1.594, 6.443, 2.277], [3.188, 9.204, 2.277], [1.594, 0.92, 2.277], [3.188, 3.682, 2.277], [0.0, 5.522, 2.917], [1.594, 8.284, 2.917], [0.0, 0.0, 2.917], [1.594, 2.761, 2.917], [3.188, 5.522, 2.917], [4.783, 8.284, 2.917], [3.188, 0.0, 2.917], [4.783, 2.761, 2.917], [0.0, 5.522, 4.875], [1.594, 8.282, 4.874], [0.0, -0.002, 4.874], [1.594, 2.761, 4.875], [3.189, 5.523, 4.875], [4.783, 8.282, 4.874], [3.188, -0.001, 4.874], [4.783, 2.762, 4.874], [4.783, 6.442, 5.511], [6.377, 9.202, 5.509], [4.783, 0.92, 5.507], [6.377, 3.682, 5.509], [1.594, 6.442, 5.511], [3.188, 9.202, 5.509], [1.594, 0.92, 5.508], [3.189, 3.682, 5.509], [4.783, 6.437, 7.47], [1.594, 6.437, 7.47], [3.189, 9.195, 7.467], [0.0, 9.195, 7.467], [3.189, 3.678, 7.468], [0.0, 3.678, 7.468], [1.594, 0.915, 7.465], [4.783, 0.916, 7.463], [1.594, 8.277, 8.103], [4.783, 8.277, 8.103], [3.189, 5.518, 8.105], [0.0, 5.518, 8.105], [4.783, 2.755, 8.097], [1.594, 2.756, 8.096], [3.19, -0.007, 8.095], [-0.0, -0.007, 8.095], [4.783, 8.276, 10.068], [1.594, 8.276, 10.068], [4.783, 2.759, 10.057], [3.189, 5.518, 10.07], [1.595, 2.76, 10.056], [0.0, 5.518, 10.07], [3.19, -0.022, 10.053], [-0.001, -0.022, 10.053], [4.783, 6.436, 10.699], [1.595, 6.436, 10.702], [3.189, 9.193, 10.69], [0.0, 9.193, 10.69], [3.189, 3.673, 10.682], [0.0, 3.673, 10.682], [1.595, 0.906, 10.662], [4.783, 0.907, 10.673], [4.784, 6.423, 12.92], [1.595, 6.402, 12.923], [3.176, 9.159, 12.919], [0.012, 9.16, 12.919], [3.194, 3.705, 12.906], [-0.004, 3.705, 12.906], [1.595, 0.945, 12.85], [4.784, 0.968, 12.868], [0.003, 11.281, 15.385], [3.189, 11.279, 15.384], [1.59, 6.087, 15.921], [4.777, 6.023, 15.908], [1.605, 8.953, 16.736], [3.173, 3.307, 15.96], [4.795, 8.914, 16.705], [0.013, 3.31, 15.962], [1.593, 13.348, 18.462], [3.191, 5.397, 18.637], [4.782, 12.67, 18.166], [-0.01, 5.403, 18.638], [1.596, 3.841, 21.039], [3.21, 9.4, 19.301], [4.786, 3.59, 20.833], [-0.001, 9.399, 19.303]]}}, {"contact_face": "(101)", "contact_strains_percent": [7.0, -2.7], "area_angstrom2": 70.4, "formula": "Ga72In44N72", "electron_barrier_eV": 1.68, "hole_barrier_eV": 1.47, "interface_energy_J_per_m2": 1.02, "rough_electron_barrier_at_the_opposite_face_eV": 0.65, "k_mesh": [4, 2, 1], "largest_force_eV_per_angstrom": 0.092, "relaxation_settled": true, "thickest_mixed_layer_angstrom": 0.0, "contact_atoms": 44, "contact_atoms_over_3.6_angstrom_from_the_semiconductors": 29, "structure_from_the_learned_potential": {"lattice_angstrom": [[-3.188, 5.523, 0.0], [-7.971, -8.284, 0.0], [0.326, 0.627, 39.955]], "species": ["In", "In", "In", "In", "In", "In", "In", "In", "In", "In", "In", "In", "In", "In", "Ga", "Ga", "Ga", "Ga", "Ga", "Ga", "Ga", "N", "N", "N", "N", "N", "N", "N", "N", "Ga", "Ga", "Ga", "Ga", "Ga", "Ga", "Ga", "Ga", "Ga", "N", "N", "N", "N", "N", "N", "N", "N", "Ga", "Ga", "Ga", "Ga", "Ga", "Ga", "Ga", "Ga", "N", "N", "N", "N", "N", "N", "N", "N", "Ga", "Ga", "Ga", "Ga", "Ga", "Ga", "Ga", "Ga", "N", "N", "N", "N", "N", "N", "N", "N", "Ga", "Ga", "Ga", "Ga", "Ga", "Ga", "Ga", "Ga", "N", "N", "N", "N", "N", "N", "N", "N", "Ga", "Ga", "Ga", "Ga", "Ga", "Ga", "Ga", "Ga", "N", "N", "N", "N", "N", "N", "N", "N", "Ga", "Ga", "Ga", "Ga", "Ga", "Ga", "Ga", "Ga", "N", "N", "N", "N", "N", "N", "N", "N", "Ga", "Ga", "Ga", "Ga", "Ga", "Ga", "Ga", "Ga", "N", "N", "N", "N", "N", "N", "N", "N", "Ga", "Ga", "Ga", "Ga", "Ga", "Ga", "Ga", "Ga", "N", "N", "N", "N", "N", "N", "N", "N", "In", "In", "In", "In", "In", "In", "In", "In", "In", "In", "In", "In", "In", "In", "In", "In", "In", "In", "In", "In", "In", "In", "In", "In", "In", "In", "In", "In", "In", "In"], "cartesian_positions_angstrom": [[-8.911, -1.976, -15.907], [-3.126, -2.464, -15.857], [-3.385, 1.214, -15.915], [-5.818, -4.022, -15.793], [-8.498, -5.57, -15.796], [-3.622, 4.596, -15.764], [-6.085, -0.462, -15.846], [-7.976, -3.386, -13.41], [-2.581, -0.321, -13.41], [-5.197, -1.962, -13.326], [-2.586, 3.001, -13.312], [-5.517, 1.641, -13.253], [-7.727, -7.219, -13.288], [-8.171, -0.031, -13.238], [-4.794, -2.741, -10.701], [-3.168, -0.025, -10.703], [-7.965, -2.786, -10.703], [-4.781, 2.739, -10.708], [-6.359, -5.547, -10.704], [-1.61, 2.759, -10.697], [-7.968, -8.261, -10.69], [-7.965, -4.638, -10.076], [-3.208, 3.7, -10.067], [-4.766, 0.893, -10.063], [-4.787, -4.576, -10.049], [-3.181, -1.862, -10.058], [-1.599, 0.928, -10.048], [-9.544, -1.855, -10.046], [-6.398, -1.825, -10.06], [-6.392, 0.015, -10.699], [-3.186, -1.85, -8.082], [-7.968, -4.615, -8.088], [-9.557, -1.848, -8.076], [-3.195, 3.685, -8.082], [-1.596, 0.92, -8.077], [-4.785, -4.596, -8.076], [-6.383, -1.838, -8.082], [-4.778, 0.909, -8.082], [-6.38, 0.001, -7.47], [-1.599, 2.763, -7.474], [-7.971, -8.283, -7.468], [-6.374, -5.529, -7.469], [-4.781, 2.751, -7.473], [-7.968, -2.775, -7.469], [-3.186, -0.009, -7.468], [-4.788, -2.756, -7.468], [-7.968, -2.765, -5.499], [-6.376, 0.001, -5.501], [-4.782, 2.758, -5.501], [-6.376, -5.524, -5.498], [-4.783, -2.759, -5.498], [-3.187, -0.002, -5.498], [-9.566, -5.522, -5.501], [0.0, -0.0, -5.498], [-9.564, -1.843, -4.881], [-4.782, -4.601, -4.88], [-3.187, -1.844, -4.88], [-7.972, -4.606, -4.88], [-6.378, -1.84, -4.88], [-4.782, 0.918, -4.88], [-3.19, 3.68, -4.881], [-1.595, 0.92, -4.881], [-9.565, -1.841, -2.917], [-4.783, -4.602, -2.917], [-3.188, -1.841, -2.917], [-7.971, -4.602, -2.917], [-6.377, -1.841, -2.917], [-4.783, 0.92, -2.917], [-3.188, 3.682, -2.917], [-1.594, 0.92, -2.917], [-7.971, -2.761, -2.277], [-6.377, 0.0, -2.277], [-4.783, 2.761, -2.277], [-6.377, -5.522, -2.277], [-4.783, -2.761, -2.277], [-3.188, 0.0, -2.277], [-9.565, -5.522, -2.277], [0.0, 0.0, -2.277], [-7.971, -2.761, -0.32], [-6.377, 0.0, -0.32], [-4.783, 2.761, -0.32], [-6.377, -5.522, -0.32], [-4.783, -2.761, -0.32], [-3.188, 0.0, -0.32], [-9.565, -5.522, -0.32], [0.0, 0.0, -0.32], [-9.565, -1.841, 0.32], [-4.783, -4.602, 0.32], [-3.188, -1.841, 0.32], [-7.971, -4.602, 0.32], [-6.377, -1.841, 0.32], [-4.783, 0.92, 0.32], [-3.188, 3.682, 0.32], [-1.594, 0.92, 0.32], [-9.565, -1.841, 2.277], [-4.783, -4.602, 2.277], [-3.188, -1.841, 2.277], [-7.971, -4.602, 2.277], [-6.377, -1.841, 2.277], [-4.783, 0.92, 2.277], [-3.188, 3.682, 2.277], [-1.594, 0.92, 2.277], [-7.971, -2.761, 2.917], [-6.377, 0.0, 2.917], [-4.783, 2.761, 2.917], [-6.377, -5.522, 2.917], [-4.783, -2.761, 2.917], [-3.188, 0.0, 2.917], [-9.565, -5.522, 2.917], [0.0, 0.0, 2.917], [-7.97, -2.759, 4.869], [-6.376, 0.003, 4.869], [-4.782, 2.764, 4.869], [-6.376, -5.52, 4.869], [-4.781, -2.758, 4.869], [-3.187, 0.003, 4.869], [-9.565, -5.52, 4.869], [0.001, 0.002, 4.869], [-9.566, -1.839, 5.506], [-4.782, -4.6, 5.505], [-3.188, -1.838, 5.506], [-7.971, -4.6, 5.506], [-6.377, -1.839, 5.505], [-4.782, 0.923, 5.506], [-3.188, 3.684, 5.507], [-1.594, 0.922, 5.507], [-9.564, -1.837, 7.46], [-4.783, 0.923, 7.46], [-7.97, -4.598, 7.46], [-1.594, 0.924, 7.46], [-3.188, 3.685, 7.46], [-3.188, -1.838, 7.46], [-6.376, -1.837, 7.46], [-4.782, -4.599, 7.46], [-4.783, -2.759, 8.094], [-7.971, -2.758, 8.095], [-1.594, 2.764, 8.094], [-6.376, -5.52, 8.095], [-6.377, 0.003, 8.095], [-7.97, -8.28, 8.095], [-3.189, 0.003, 8.094], [-4.783, 2.764, 8.094], [-4.781, -2.757, 10.049], [-7.969, -2.755, 10.05], [-6.374, -5.516, 10.05], [-3.187, 0.006, 10.049], [-6.376, 0.006, 10.051], [-9.564, -5.517, 10.049], [-4.78, 2.767, 10.049], [0.002, 0.005, 10.05], [-6.376, -1.836, 10.666], [-1.594, 0.925, 10.666], [-3.188, 3.687, 10.667], [-7.971, -4.597, 10.664], [-4.782, -4.597, 10.668], [-3.188, -1.836, 10.664], [-9.565, -1.836, 10.669], [-4.782, 0.926, 10.668], [-9.561, -1.835, 12.89], [-4.779, 0.925, 12.889], [-7.965, -4.596, 12.886], [-3.186, -1.837, 12.885], [-6.372, -1.836, 12.891], [-1.59, 0.925, 12.889], [-3.184, 3.685, 12.893], [-4.778, -4.596, 12.899], [-4.788, 0.945, 15.94], [-9.569, -1.819, 15.951], [-7.984, -4.596, 15.971], [-3.177, -1.822, 15.979], [-3.184, 3.715, 16.031], [-1.613, 0.944, 15.998], [-4.79, -4.584, 16.083], [-6.374, -1.825, 16.03], [-4.31, -2.406, 18.834], [-7.229, -0.463, 18.835], [-7.009, -3.944, 18.852], [-9.976, -2.042, 18.952], [-1.763, 2.708, 18.782], [-1.553, -0.796, 18.758], [-4.479, 1.111, 18.943], [-6.585, 1.547, 21.42], [-6.337, -2.007, 21.512], [-6.125, -5.515, 21.42], [-9.081, -3.601, 21.515], [-0.886, 1.18, 21.504], [-3.86, 3.182, 21.392], [-3.579, -0.447, 21.484]]}, "structure_relaxed_in_r2scan": {"lattice_angstrom": [[-3.188, 5.523, 0.0], [-7.971, -8.284, 0.0], [0.382, 0.582, 39.781]], "species": ["In", "In", "In", "In", "In", "In", "In", "In", "In", "In", "In", "In", "In", "In", "Ga", "Ga", "Ga", "Ga", "Ga", "Ga", "Ga", "N", "N", "N", "N", "N", "N", "N", "N", "Ga", "Ga", "Ga", "Ga", "Ga", "Ga", "Ga", "Ga", "Ga", "N", "N", "N", "N", "N", "N", "N", "N", "Ga", "Ga", "Ga", "Ga", "Ga", "Ga", "Ga", "Ga", "N", "N", "N", "N", "N", "N", "N", "N", "Ga", "Ga", "Ga", "Ga", "Ga", "Ga", "Ga", "Ga", "N", "N", "N", "N", "N", "N", "N", "N", "Ga", "Ga", "Ga", "Ga", "Ga", "Ga", "Ga", "Ga", "N", "N", "N", "N", "N", "N", "N", "N", "Ga", "Ga", "Ga", "Ga", "Ga", "Ga", "Ga", "Ga", "N", "N", "N", "N", "N", "N", "N", "N", "Ga", "Ga", "Ga", "Ga", "Ga", "Ga", "Ga", "Ga", "N", "N", "N", "N", "N", "N", "N", "N", "Ga", "Ga", "Ga", "Ga", "Ga", "Ga", "Ga", "Ga", "N", "N", "N", "N", "N", "N", "N", "N", "Ga", "Ga", "Ga", "Ga", "Ga", "Ga", "Ga", "Ga", "N", "N", "N", "N", "N", "N", "N", "N", "In", "In", "In", "In", "In", "In", "In", "In", "In", "In", "In", "In", "In", "In", "In", "In", "In", "In", "In", "In", "In", "In", "In", "In", "In", "In", "In", "In", "In", "In"], "cartesian_positions_angstrom": [[-8.957, -1.893, -15.869], [-3.162, -2.282, -15.808], [-3.41, 1.233, -15.892], [-5.779, -3.971, -15.856], [-8.446, -5.47, -15.7], [-3.572, 4.545, -15.762], [-6.102, -0.383, -15.606], [-7.972, -3.329, -13.444], [-2.698, -0.31, -13.412], [-5.125, -2.198, -13.358], [-2.443, 2.93, -13.349], [-5.44, 1.697, -13.268], [-7.731, -7.448, -13.349], [-8.256, 0.003, -13.234], [-4.801, -2.728, -10.713], [-3.161, -0.035, -10.724], [-7.966, -2.794, -10.751], [-4.795, 2.73, -10.737], [-6.347, -5.549, -10.716], [-1.634, 2.763, -10.73], [-7.973, -8.239, -10.722], [-7.967, -4.646, -10.096], [-3.225, 3.713, -10.084], [-4.762, 0.881, -10.063], [-4.794, -4.56, -10.035], [-3.183, -1.866, -10.05], [-1.604, 0.936, -10.05], [-9.536, -1.861, -10.05], [-6.408, -1.818, -10.066], [-6.403, 0.028, -10.703], [-3.184, -1.85, -8.092], [-7.968, -4.617, -8.114], [-9.553, -1.849, -8.093], [-3.201, 3.693, -8.109], [-1.596, 0.926, -8.094], [-4.786, -4.587, -8.079], [-6.387, -1.833, -8.098], [-4.773, 0.906, -8.095], [-6.38, 0.005, -7.466], [-1.602, 2.771, -7.479], [-7.971, -8.278, -7.47], [-6.375, -5.528, -7.469], [-4.778, 2.75, -7.471], [-7.965, -2.778, -7.472], [-3.181, -0.008, -7.463], [-4.79, -2.747, -7.462], [-7.971, -2.768, -5.508], [-6.379, 0.0, -5.503], [-4.782, 2.757, -5.507], [-6.379, -5.526, -5.506], [-4.786, -2.757, -5.502], [-3.187, -0.003, -5.503], [-9.569, -5.52, -5.512], [-0.002, 0.0, -5.507], [-9.564, -1.844, -4.88], [-4.786, -4.601, -4.879], [-3.187, -1.844, -4.877], [-7.973, -4.606, -4.878], [-6.382, -1.84, -4.877], [-4.783, 0.918, -4.877], [-3.19, 3.682, -4.879], [-1.595, 0.923, -4.88], [-9.565, -1.841, -2.917], [-4.783, -4.602, -2.917], [-3.188, -1.841, -2.917], [-7.971, -4.602, -2.917], [-6.377, -1.841, -2.917], [-4.783, 0.92, -2.917], [-3.188, 3.682, -2.917], [-1.594, 0.92, -2.917], [-7.971, -2.761, -2.277], [-6.377, 0.0, -2.277], [-4.783, 2.761, -2.277], [-6.377, -5.522, -2.277], [-4.783, -2.761, -2.277], [-3.188, 0.0, -2.277], [-9.565, -5.522, -2.277], [0.0, 0.0, -2.277], [-7.971, -2.761, -0.32], [-6.377, 0.0, -0.32], [-4.783, 2.761, -0.32], [-6.377, -5.522, -0.32], [-4.783, -2.761, -0.32], [-3.188, 0.0, -0.32], [-9.565, -5.522, -0.32], [0.0, 0.0, -0.32], [-9.565, -1.841, 0.32], [-4.783, -4.602, 0.32], [-3.188, -1.841, 0.32], [-7.971, -4.602, 0.32], [-6.377, -1.841, 0.32], [-4.783, 0.92, 0.32], [-3.188, 3.682, 0.32], [-1.594, 0.92, 0.32], [-9.565, -1.841, 2.277], [-4.783, -4.602, 2.277], [-3.188, -1.841, 2.277], [-7.971, -4.602, 2.277], [-6.377, -1.841, 2.277], [-4.783, 0.92, 2.277], [-3.188, 3.682, 2.277], [-1.594, 0.92, 2.277], [-7.971, -2.761, 2.917], [-6.377, 0.0, 2.917], [-4.783, 2.761, 2.917], [-6.377, -5.522, 2.917], [-4.783, -2.761, 2.917], [-3.188, 0.0, 2.917], [-9.565, -5.522, 2.917], [0.0, 0.0, 2.917], [-7.973, -2.76, 4.875], [-6.379, 0.001, 4.875], [-4.784, 2.763, 4.875], [-6.379, -5.521, 4.875], [-4.784, -2.76, 4.875], [-3.19, 0.001, 4.875], [-9.567, -5.521, 4.875], [-0.002, 0.002, 4.875], [-9.567, -1.839, 5.509], [-4.785, -4.601, 5.509], [-3.19, -1.839, 5.509], [-7.973, -4.6, 5.509], [-6.379, -1.839, 5.509], [-4.784, 0.922, 5.508], [-3.19, 3.683, 5.509], [-1.596, 0.922, 5.509], [-9.566, -1.836, 7.468], [-4.784, 0.925, 7.467], [-7.972, -4.597, 7.468], [-1.595, 0.926, 7.468], [-3.189, 3.687, 7.467], [-3.19, -1.837, 7.468], [-6.378, -1.836, 7.468], [-4.784, -4.597, 7.468], [-4.784, -2.756, 8.101], [-7.972, -2.757, 8.103], [-1.595, 2.767, 8.1], [-6.378, -5.518, 8.101], [-6.378, 0.006, 8.101], [-7.972, -8.278, 8.099], [-3.19, 0.005, 8.099], [-4.784, 2.766, 8.1], [-4.786, -2.755, 10.063], [-7.972, -2.754, 10.064], [-6.379, -5.516, 10.064], [-3.191, 0.005, 10.06], [-6.383, 0.008, 10.062], [-9.57, -5.515, 10.062], [-4.785, 2.77, 10.062], [-0.004, 0.007, 10.06], [-6.379, -1.83, 10.687], [-1.598, 0.928, 10.682], [-3.192, 3.691, 10.685], [-7.974, -4.596, 10.69], [-4.788, -4.595, 10.688], [-3.19, -1.835, 10.685], [-9.568, -1.834, 10.688], [-4.785, 0.927, 10.686], [-9.578, -1.837, 12.899], [-4.792, 0.944, 12.892], [-7.987, -4.576, 12.902], [-3.193, -1.825, 12.902], [-6.379, -1.837, 12.905], [-1.611, 0.932, 12.899], [-3.193, 3.688, 12.905], [-4.798, -4.577, 12.911], [-4.795, 1.0, 15.868], [-9.584, -1.798, 15.918], [-7.963, -4.552, 15.901], [-3.205, -1.793, 15.938], [-3.192, 3.766, 16.017], [-1.633, 0.994, 16.043], [-4.806, -4.531, 16.053], [-6.39, -1.75, 16.028], [-4.263, -2.481, 18.779], [-7.213, -0.409, 18.733], [-6.94, -3.993, 18.754], [-9.903, -2.144, 18.902], [-1.761, 2.778, 18.704], [-1.512, -0.82, 18.686], [-4.4, 1.057, 18.832], [-6.531, 1.425, 21.339], [-6.399, -2.02, 21.301], [-6.122, -5.564, 21.292], [-9.081, -3.692, 21.433], [-0.911, 1.16, 21.276], [-3.88, 3.095, 21.26], [-3.564, -0.509, 21.327]]}}, {"contact_face": "(112)", "contact_strains_percent": [3.0, -3.9], "area_angstrom2": 61.6, "formula": "Ga63In31N63", "electron_barrier_eV": 1.64, "hole_barrier_eV": 1.51, "interface_energy_J_per_m2": 1.02, "rough_electron_barrier_at_the_opposite_face_eV": 0.6, "k_mesh": [6, 2, 1], "largest_force_eV_per_angstrom": 0.1, "relaxation_settled": true, "thickest_mixed_layer_angstrom": 0.0, "contact_atoms": 31, "contact_atoms_over_3.6_angstrom_from_the_semiconductors": 18, "structure_from_the_learned_potential": {"lattice_angstrom": [[4.783, 2.761, 0.0], [-7.971, 8.284, 0.0], [-5.883, 4.973, 37.048]], "species": ["In", "In", "In", "In", "In", "In", "In", "In", "Ga", "Ga", "Ga", "Ga", "Ga", "N", "N", "N", "N", "N", "Ga", "N", "Ga", "N", "Ga", "Ga", "Ga", "Ga", "Ga", "Ga", "Ga", "N", "N", "N", "N", "N", "N", "N", "Ga", "Ga", "Ga", "Ga", "Ga", "Ga", "Ga", "N", "N", "N", "N", "N", "N", "N", "Ga", "Ga", "Ga", "Ga", "Ga", "Ga", "Ga", "N", "N", "N", "N", "N", "N", "N", "Ga", "Ga", "Ga", "Ga", "Ga", "Ga", "Ga", "N", "N", "N", "N", "N", "N", "N", "Ga", "Ga", "Ga", "Ga", "Ga", "Ga", "Ga", "N", "N", "N", "N", "N", "N", "N", "Ga", "Ga", "Ga", "Ga", "Ga", "Ga", "Ga", "N", "N", "N", "N", "N", "N", "N", "Ga", "Ga", "Ga", "Ga", "Ga", "Ga", "Ga", "N", "N", "N", "N", "N", "N", "N", "Ga", "Ga", "Ga", "Ga", "Ga", "Ga", "Ga", "N", "N", "N", "N", "N", "N", "N", "In", "In", "In", "In", "In", "In", "In", "In", "In", "In", "In", "In", "In", "In", "In", "In", "In", "In", "In", "In", "In", "In", "In"], "cartesian_positions_angstrom": [[2.32, 1.377, -15.685], [-1.649, 2.719, -13.451], [-1.58, 8.248, -14.454], [-3.305, 5.332, -13.451], [0.123, -0.176, -13.505], [1.386, 2.831, -13.36], [-4.593, 8.093, -13.419], [-0.166, 5.542, -13.49], [-1.595, 2.755, -10.73], [0.009, 5.507, -10.753], [0.007, 0.017, -10.73], [-4.795, 8.287, -10.756], [-3.2, 5.506, -10.754], [-0.006, 3.681, -10.062], [3.203, 3.677, -10.056], [-3.202, 9.21, -10.065], [-3.197, 3.679, -10.071], [-6.369, 9.198, -10.057], [1.605, 2.763, -10.69], [-4.777, 6.446, -10.056], [-1.6, 8.283, -10.426], [-1.606, 6.428, -10.075], [-0.005, 3.677, -8.1], [3.189, 3.684, -8.091], [-6.379, 9.205, -8.089], [-3.193, 3.669, -8.11], [-3.207, 9.217, -8.063], [-4.769, 6.447, -8.062], [-1.595, 6.415, -8.073], [1.594, 2.761, -7.475], [-1.6, 8.276, -7.494], [-3.19, 5.509, -7.469], [-1.6, 2.76, -7.472], [-0.001, 5.516, -7.472], [-0.0, 0.003, -7.464], [-4.787, 8.283, -7.46], [-4.784, 8.286, -5.491], [-3.187, 5.515, -5.497], [-1.594, 8.279, -5.505], [-1.593, 2.762, -5.506], [0.006, 5.52, -5.502], [-0.001, 0.004, -5.498], [1.595, 2.766, -5.506], [-6.377, 9.208, -4.88], [-4.784, 6.441, -4.886], [-3.186, 9.203, -4.883], [-3.187, 3.679, -4.878], [-1.594, 6.44, -4.885], [3.187, 3.682, -4.88], [0.001, 3.68, -4.88], [-6.377, 9.204, -2.917], [-4.783, 6.443, -2.917], [-3.188, 9.204, -2.917], [-3.188, 3.682, -2.917], [-1.594, 6.443, -2.917], [3.188, 3.682, -2.917], [0.0, 3.682, -2.917], [-4.783, 8.284, -2.277], [-3.188, 5.522, -2.277], [-1.594, 8.284, -2.277], [-1.594, 2.761, -2.277], [0.0, 5.522, -2.277], [0.0, 0.0, -2.277], [1.594, 2.761, -2.277], [-4.783, 8.284, -0.32], [-3.188, 5.522, -0.32], [-1.594, 8.284, -0.32], [-1.594, 2.761, -0.32], [0.0, 5.522, -0.32], [0.0, 0.0, -0.32], [1.594, 2.761, -0.32], [-6.377, 9.204, 0.32], [-4.783, 6.443, 0.32], [-3.188, 9.204, 0.32], [-3.188, 3.682, 0.32], [-1.594, 6.443, 0.32], [3.188, 3.682, 0.32], [0.0, 3.682, 0.32], [-6.377, 9.204, 2.277], [-4.783, 6.443, 2.277], [-3.188, 9.204, 2.277], [-3.188, 3.682, 2.277], [-1.594, 6.443, 2.277], [3.188, 3.682, 2.277], [0.0, 3.682, 2.277], [-4.783, 8.284, 2.917], [-3.188, 5.522, 2.917], [-1.594, 8.284, 2.917], [-1.594, 2.761, 2.917], [0.0, 5.522, 2.917], [0.0, 0.0, 2.917], [1.594, 2.761, 2.917], [-4.783, 8.288, 4.869], [-3.187, 5.524, 4.869], [-1.594, 8.286, 4.869], [-1.593, 2.764, 4.868], [0.001, 5.525, 4.869], [0.001, 0.004, 4.868], [1.596, 2.765, 4.868], [-6.378, 9.208, 5.507], [-4.782, 6.445, 5.505], [-3.189, 9.207, 5.505], [-3.188, 3.683, 5.508], [-1.594, 6.445, 5.507], [3.189, 3.685, 5.507], [0.001, 3.683, 5.508], [-1.594, 6.447, 7.462], [-4.781, 6.445, 7.459], [-3.187, 9.207, 7.457], [0.0, 3.688, 7.461], [3.19, 3.687, 7.459], [-3.188, 3.687, 7.463], [1.594, 0.925, 7.46], [-3.188, 5.527, 8.103], [-1.594, 8.287, 8.097], [-0.0, 5.528, 8.099], [-4.782, 8.285, 8.09], [-1.594, 2.766, 8.096], [-0.002, 0.002, 8.092], [1.594, 2.768, 8.091], [-1.593, 8.292, 10.049], [-3.188, 5.531, 10.058], [-4.784, 8.291, 10.041], [0.005, 5.53, 10.054], [-1.592, 2.769, 10.05], [0.002, 0.006, 10.047], [1.595, 2.768, 10.045], [-4.785, 6.454, 10.675], [-3.183, 3.687, 10.677], [-1.591, 6.448, 10.677], [-3.191, 9.212, 10.669], [1.593, 0.927, 10.653], [0.005, 3.69, 10.673], [3.187, 3.687, 10.676], [-4.792, 6.463, 12.908], [-1.541, 6.515, 12.897], [-3.226, 3.721, 12.905], [3.246, 3.684, 12.894], [-3.187, 9.119, 12.893], [1.656, 0.968, 12.878], [-0.076, 3.631, 12.894], [-4.976, 6.779, 15.982], [-2.171, 5.269, 15.615], [-7.996, 7.946, 15.528], [1.634, 4.313, 15.46], [-4.596, 3.794, 17.103], [-0.722, 2.82, 16.97], [-2.627, 8.124, 17.564], [-5.845, 9.742, 16.902], [0.888, 4.557, 19.409], [-0.906, 0.387, 18.842], [-2.396, 4.97, 18.889], [-5.519, 7.465, 19.11], [1.542, 1.679, 20.637], [-3.259, 9.384, 20.932], [-1.358, 2.842, 20.782], [-0.797, 7.207, 20.339]]}, "structure_relaxed_in_r2scan": {"lattice_angstrom": [[4.783, 2.761, 0.0], [-7.971, 8.284, 0.0], [-5.669, 4.839, 37.014]], "species": ["In", "In", "In", "In", "In", "In", "In", "In", "Ga", "Ga", "Ga", "Ga", "Ga", "N", "N", "N", "N", "N", "Ga", "N", "Ga", "N", "Ga", "Ga", "Ga", "Ga", "Ga", "Ga", "Ga", "N", "N", "N", "N", "N", "N", "N", "Ga", "Ga", "Ga", "Ga", "Ga", "Ga", "Ga", "N", "N", "N", "N", "N", "N", "N", "Ga", "Ga", "Ga", "Ga", "Ga", "Ga", "Ga", "N", "N", "N", "N", "N", "N", "N", "Ga", "Ga", "Ga", "Ga", "Ga", "Ga", "Ga", "N", "N", "N", "N", "N", "N", "N", "Ga", "Ga", "Ga", "Ga", "Ga", "Ga", "Ga", "N", "N", "N", "N", "N", "N", "N", "Ga", "Ga", "Ga", "Ga", "Ga", "Ga", "Ga", "N", "N", "N", "N", "N", "N", "N", "Ga", "Ga", "Ga", "Ga", "Ga", "Ga", "Ga", "N", "N", "N", "N", "N", "N", "N", "Ga", "Ga", "Ga", "Ga", "Ga", "Ga", "Ga", "N", "N", "N", "N", "N", "N", "N", "In", "In", "In", "In", "In", "In", "In", "In", "In", "In", "In", "In", "In", "In", "In", "In", "In", "In", "In", "In", "In", "In", "In"], "cartesian_positions_angstrom": [[2.306, 1.363, -15.632], [-1.596, 2.738, -13.487], [-1.563, 8.285, -14.384], [-3.214, 5.323, -13.439], [0.086, -0.098, -13.518], [1.421, 2.908, -13.378], [-4.584, 8.079, -13.407], [-0.11, 5.611, -13.493], [-1.591, 2.756, -10.758], [0.011, 5.51, -10.777], [0.008, 0.015, -10.765], [-4.79, 8.283, -10.768], [-3.2, 5.503, -10.765], [-0.002, 3.682, -10.065], [3.203, 3.677, -10.066], [-3.202, 9.214, -10.055], [-3.19, 3.674, -10.066], [-6.368, 9.196, -10.065], [1.603, 2.761, -10.728], [-4.773, 6.445, -10.044], [-1.598, 8.278, -10.388], [-1.603, 6.421, -10.063], [-0.001, 3.674, -8.115], [3.189, 3.684, -8.113], [-6.38, 9.205, -8.111], [-3.188, 3.667, -8.116], [-3.21, 9.223, -8.071], [-4.761, 6.451, -8.067], [-1.59, 6.409, -8.076], [1.597, 2.759, -7.474], [-1.596, 8.279, -7.488], [-3.187, 5.508, -7.46], [-1.594, 2.759, -7.469], [0.005, 5.513, -7.464], [-0.0, 0.007, -7.461], [-4.787, 8.286, -7.458], [-4.787, 8.286, -5.497], [-3.187, 5.514, -5.499], [-1.596, 8.28, -5.508], [-1.593, 2.759, -5.512], [0.004, 5.516, -5.505], [-0.001, 0.005, -5.503], [1.595, 2.762, -5.514], [-6.378, 9.206, -4.875], [-4.784, 6.44, -4.881], [-3.187, 9.204, -4.88], [-3.187, 3.677, -4.875], [-1.593, 6.441, -4.88], [3.187, 3.681, -4.876], [0.0, 3.678, -4.877], [-6.377, 9.204, -2.917], [-4.783, 6.443, -2.917], [-3.188, 9.204, -2.917], [-3.188, 3.682, -2.917], [-1.594, 6.443, -2.917], [3.188, 3.682, -2.917], [0.0, 3.682, -2.917], [-4.783, 8.284, -2.277], [-3.188, 5.522, -2.277], [-1.594, 8.284, -2.277], [-1.594, 2.761, -2.277], [0.0, 5.522, -2.277], [0.0, 0.0, -2.277], [1.594, 2.761, -2.277], [-4.783, 8.284, -0.32], [-3.188, 5.522, -0.32], [-1.594, 8.284, -0.32], [-1.594, 2.761, -0.32], [0.0, 5.522, -0.32], [0.0, 0.0, -0.32], [1.594, 2.761, -0.32], [-6.377, 9.204, 0.32], [-4.783, 6.443, 0.32], [-3.188, 9.204, 0.32], [-3.188, 3.682, 0.32], [-1.594, 6.443, 0.32], [3.188, 3.682, 0.32], [0.0, 3.682, 0.32], [-6.377, 9.204, 2.277], [-4.783, 6.443, 2.277], [-3.188, 9.204, 2.277], [-3.188, 3.682, 2.277], [-1.594, 6.443, 2.277], [3.188, 3.682, 2.277], [0.0, 3.682, 2.277], [-4.783, 8.284, 2.917], [-3.188, 5.522, 2.917], [-1.594, 8.284, 2.917], [-1.594, 2.761, 2.917], [0.0, 5.522, 2.917], [0.0, 0.0, 2.917], [1.594, 2.761, 2.917], [-4.785, 8.285, 4.873], [-3.19, 5.523, 4.873], [-1.596, 8.284, 4.873], [-1.596, 2.762, 4.873], [-0.002, 5.523, 4.874], [-0.002, 0.002, 4.873], [1.592, 2.762, 4.874], [-6.379, 9.206, 5.506], [-4.784, 6.444, 5.504], [-3.19, 9.206, 5.504], [-3.19, 3.682, 5.507], [-1.596, 6.443, 5.506], [3.186, 3.683, 5.507], [-0.002, 3.682, 5.507], [-1.598, 6.443, 7.463], [-4.785, 6.444, 7.461], [-3.193, 9.207, 7.46], [-0.004, 3.683, 7.465], [3.184, 3.684, 7.465], [-3.192, 3.683, 7.465], [1.589, 0.923, 7.464], [-3.193, 5.523, 8.097], [-1.599, 8.286, 8.088], [-0.004, 5.524, 8.095], [-4.787, 8.285, 8.089], [-1.599, 2.763, 8.1], [-0.005, 0.002, 8.095], [1.59, 2.765, 8.097], [-1.602, 8.285, 10.045], [-3.196, 5.526, 10.06], [-4.793, 8.289, 10.047], [-0.008, 5.52, 10.055], [-1.599, 2.766, 10.06], [-0.0, 0.001, 10.057], [1.585, 2.761, 10.059], [-4.794, 6.447, 10.672], [-3.196, 3.681, 10.685], [-1.6, 6.443, 10.674], [-3.196, 9.205, 10.672], [1.588, 0.921, 10.674], [-0.005, 3.686, 10.687], [3.183, 3.684, 10.684], [-4.799, 6.482, 12.889], [-1.561, 6.539, 12.887], [-3.283, 3.7, 12.896], [3.242, 3.656, 12.888], [-3.176, 9.11, 12.885], [1.651, 0.988, 12.907], [-0.084, 3.617, 12.911], [-4.931, 6.766, 15.945], [-2.27, 5.134, 15.489], [-8.005, 7.936, 15.482], [1.747, 4.474, 15.436], [-4.77, 3.762, 17.138], [-0.536, 2.966, 16.972], [-2.626, 8.25, 17.589], [-5.844, 9.69, 16.791], [0.948, 4.538, 19.412], [-0.868, 0.383, 18.778], [-2.442, 4.986, 18.768], [-5.428, 7.491, 19.109], [1.449, 1.657, 20.657], [-3.272, 9.262, 20.871], [-1.413, 2.983, 20.866], [-0.695, 7.179, 20.305]]}}], "notes_on_the_results": {"notes": ["in cell 1 the thin contact has sheared, changed its structure or lost its order, as most atoms in its middle have left its crystal's sites, and the interface energy includes what that gained", "the learned potential has this contact's own cell up to 4% from r²SCAN's, so its choice of cells, and the strain energy that the interface energy rests on, are less sure"]}, "run_times": ["structure search with the learned potential PET-MAD, 3 runs (157 to 188 atoms): 513 to 549 s each on 16 vCPUs (Intel Xeon).", "r²SCAN relaxation in our DFT code, 3 runs (157 to 188 atoms): 252 to 361 s each on 16 vCPUs (AMD EPYC, Intel Xeon).", "r²SCAN single point in our DFT code (180 atoms): 1,322 s on 16 vCPUs (Intel Xeon).", "r²SCAN single point in our DFT code, 2 runs (157 to 188 atoms): 121 to 156 s each on 16 vCPUs (AMD EPYC, Intel Xeon)."]}